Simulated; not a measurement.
{"formula": "SrVF5", "space_group": "P2_1/c", "property": "a calculation that gave no result", "of": {"calculation": "magnetocrystalline anisotropy", "settings": {"functional": "r2SCAN", "self-consistent": false}}, "method": {"name": "magnetocrystalline anisotropy, for the crystal as relaxed in r²SCAN+U (U = 1 eV on V)", "program": "dft"}, "notes": ["The remaining notes are on the crystal's structure and ground state.", "In our tests on five chlorides and bromides, the gap in r²SCAN with a U was up to 1.5 eV too narrow. We have tested no fluoride, whose gap may be several eV too narrow.", "r²SCAN+U can choose the wrong magnetic order, or give one to a crystal that really has none."], "caution": "The crystal's structure or ground state is in some doubt; see the notes after the results.", "structure": {"cell": {"a": 7.061, "b": 7.251, "c": 14.702, "beta": 94.73}, "sites": [["Sr", "4e", 0.001, 0.1576, 0.138], ["Sr", "4e", 0.3087, 0.1612, 0.4156], ["V", "4e", 0.1897, 0.6846, 0.1256], ["V", "4e", 0.4934, 0.6193, 0.3369], ["F", "4e", -0.0048, 0.0099, 0.6069], ["F", "4e", 0.0284, 0.6876, 0.7059], ["F", "4e", 0.0454, 0.6742, 0.5349], ["F", "4e", 0.3032, 0.5049, 0.4059], ["F", "4e", 0.3021, 0.5538, 0.2305], ["F", "4e", 0.3135, 0.1603, 0.2438], ["F", "4e", 0.3115, 0.1946, 0.0683], ["F", "4e", 0.3477, 0.5782, 0.0417], ["F", "4e", 0.3557, 0.6623, 0.8495], ["F", "4e", 0.4029, 0.6351, 0.6485]], "relaxed_in": "r²SCAN+U (U = 1 eV on V)", "starting_structure": "a measured one from the Crystallography Open Database"}, "ground_state": {"method": "r²SCAN+U", "program": "dft", "energy_above_hull_meV_per_atom": 0, "magnetic_order": "antiferromagnetic", "kind_of_order_is_decided_in_this_method": false}, "notes_on_the_results": {"notes": ["The anisotropy is not settled, since the spins' response to spin–orbit coupling comes out unstable. An unstable response may be the method's fault, or the calculated collinear order may be no minimum.", "The remaining notes are on the crystal's structure and ground state.", "The magnetic order is undecided, since the lowest states are too close to rank with confidence.", "The gap depends on the order: in r²SCAN+U and on the same k-points, another state, with a net moment of 1.0 μB per formula unit, has a gap that is 0.06 eV narrower."]}, "run_times": {"this_calculation": ["r²SCAN single point with force-theorem magnetic anisotropy, stopped by an error, 3 runs (56 atoms, 18 k-points, spin-polarised): 7.5 to 15 min each on 16 vCPUs (AMD EPYC), summing to 32 min."]}}